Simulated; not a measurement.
{"formula": "Cs3PbGe2Br9", "space_group": "P-3m1", "property": "orbital make-up of the electronic states", "method": {"name": "r²SCAN+rVV10, with Löwdin's projections of the states", "program": "our DFT code", "known_error": "In our tests on 61 crystals, our DFT code and VASP agreed within 0.05 eV on a centre and 1 point on a share nine times in ten, but another choice of orbitals often changes a share by 10 to 60% of itself, and typically moves a centre by 0.1 eV, or by 0.3 for an early metal's d and 0.7 for a metal's p."}, "notes": ["Our DFT code projects the states on free atoms' orbitals, made orthogonal by Löwdin's method, and our own script averages over energy, so counts and shares are approximate.", "A shell's centre is the mean energy of the middle 80% of its filled states, over all its element's atoms, and its marks are the means around their 10% and 90% points. Its count includes its share of the bonds, so a formally empty shell has one too.", "Energies are from the valence-band top, and states are counted down to −17 eV. A shell may have gaps between its marks, so its centre is a mean and needn't be a level. Weight in a distant band can pull a mark far out, and the centre too.", "The shares of the highest filled and the lowest empty state are means over any states that are degenerate with them. Those within 0.3 eV can differ, since a flatter band nearby can outweigh that state.", "The rest of the states lies in shells that aren't named, such as most elements' outer s, or in no orbital, as between the atoms. Most metals' empty p shells aren't projected on, so their neighbours' counts and shares take in part of that weight.", "The empty d shell of Cs isn't projected on, so the other atoms' shares take in part of that weight.", "These states are calculated without spin–orbit coupling, which would split Br 4p, Cs 5p and Pb 6p, and could mix or swap the make-up of the band edges.", "The remaining notes are on the crystal's structure and ground state.", "The ground state's two gaps alone don't show whether spin–orbit coupling has inverted the bands.", "Without spin–orbit coupling, the gap in r²SCAN+rVV10 of a compound of Pb, Bi or Po can be far wider than the real one, as it is in PbTe and Bi₂Te₃.", "With spin–orbit coupling a gap in r²SCAN+rVV10 is usually too narrow, unless the bands are inverted, so it needn't be nearer the real one than the gap without."], "caution": "Some of these results are doubtful; see the notes after them.", "structure": {"cell": {"a": 7.94, "c": 9.739}, "sites": [["Cs", "1a", 0, 0, 0], ["Cs", "2d", "1/3", "2/3", 0.3289], ["Pb", "1b", 0, 0, 0.5], ["Ge", "2d", "1/3", "2/3", 0.8425], ["Br", "3e", 0.5, 0, 0], ["Br", "6i", 0.1732, 0.8268, 0.6761]], "relaxed_in": "r²SCAN+rVV10", "starting_structure": "a calculated one from the Alexandria database"}, "values": {"filled_shells": {"Cs 5p": {"electrons_per_atom": 6.0, "centre_eV": -8.75, "lower_mark_eV": -8.8, "upper_mark_eV": -8.7}, "Pb 6s": {"electrons_per_atom": 1.9, "centre_eV": -7.99, "lower_mark_eV": -10.4, "upper_mark_eV": -2.3}, "Pb 6p": {"electrons_per_atom": 1.5, "centre_eV": null, "lower_mark_eV": null, "upper_mark_eV": -2.3}, "Ge 4s": {"electrons_per_atom": 1.9, "centre_eV": -7.34, "lower_mark_eV": -11.0, "upper_mark_eV": -1.5}, "Ge 4p": {"electrons_per_atom": 1.7, "centre_eV": null, "lower_mark_eV": null, "upper_mark_eV": -2.7}, "Br 4p": {"electrons_per_atom": 5.5, "centre_eV": -3.24, "lower_mark_eV": -5.2, "upper_mark_eV": -2.3}}, "shares_within_0.3_eV_of_the_valence_band_top_percent": {"Br 4p": 56, "Ge 4s": 26, "Pb 6s": 8, "Ge 4p": 5, "Pb 6p": 3, "the rest": 2}, "shares_within_0.3_eV_of_the_conduction_band_bottom_percent": {"Ge 4p": 55, "Pb 6p": 28, "Br 4p": 4, "the rest": 13}, "shares_of_the_highest_filled_state_percent": {"Br 4p": 62, "Ge 4s": 28, "Pb 6s": 9}, "shares_of_the_lowest_empty_state_percent": {"Ge 4p": 57, "Pb 6p": 29, "the rest": 14}}, "ground_state": {"method": "r²SCAN+rVV10", "program": "our DFT code", "energy_above_hull_meV_per_atom": 18, "magnetic_order": "none"}, "notes_on_the_results": {"notes": ["Part of Pb 6p lies far down, among the s bands, which pull its lower mark down to −15.6 eV, and can pull its centre too, which comes out at −5.84 eV, so neither is given as a value.", "Part of Ge 4p lies far down, among the s bands, which pull its lower mark down to −15.6 eV, and can pull its centre too, which comes out at −5.88 eV, so neither is given as a value.", "The highest energy at which Cs 5p holds most of the states is −8.64 eV, with no empty range between that and the next filled states.", "At the valence-band top the band is so light that few k-points lie near it, so the shares within 0.3 eV of it may be off by 10 points."]}, "run_times": {"this_property": ["Our DFT code, r²SCAN+rVV10 single point with density of states (15 atoms, 75 k-points, 384-point k-mesh for the density of states): 35 s on 16 vCPUs (Intel Xeon)."]}}